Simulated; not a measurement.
{"formula": "Co2HAsO6", "space_group": "P1", "property": "refractive index and optical absorption", "method": {"name": "r²SCAN+U by independent particles, moved to HSE06's gap, without excitons, local fields, phonons or spin–orbit coupling", "program": "dft", "known_error": "We have no test on magnets, and in our tests on 54 other crystals with direct gaps over 1.2 eV, it missed the refractive index measured below the gap by 3% on average."}, "notes": ["The onsets share the error of HSE06's gap. In our tests on 44 magnetic insulators of 3d metals, HSE06 missed the measured gap, mostly an edge of absorption, by 0.7 eV on average, and was usually too wide.", "The remaining notes are on the crystal's structure and ground state.", "In our tests on oxides, the gap in r²SCAN with a U missed measured ones by 0.5 eV on average, and was about as often too wide as too narrow.", "r²SCAN+U can choose the wrong magnetic order, or give one to a crystal that really has none."], "caution": "Some of these results are doubtful; see the notes after them.", "values": {"refractive_index_at_long_wavelengths": 2.26, "electronic_permittivity": 5.1, "refractive_index_at_589_nm": 2.46, "refractive_index_at_589_nm_by_polarisation": {"at 54° from b": 2.32, "at 45° from a": 2.37, "at 36° from c": 2.66}, "birefringence_at_long_wavelengths": 0.196, "birefringence_at_589_nm": 0.34, "abbe_number": null, "onset_of_direct_absorption_at_1_per_μm_eV": 2.58, "onset_above_band_gap_eV": 0.02, "onset_of_direct_absorption_at_10_per_μm_eV": 2.67, "direct_absorption_at_589_nm_per_μm": 0, "efficiency_of_an_ideal_solar_cell_0.5_μm_thick_by_direct_absorption_percent": 10.9}, "structure": {"cell": {"a": 4.771, "b": 4.798, "c": 5.225, "alpha": 114.07, "beta": 90.65, "gamma": 118.43}, "sites": [["Co", "1a", 0, 0, 0], ["Co", "1a", 0.4461, 0.9164, 0.4474], ["H", "1a", 0.092, 0.4979, 0.7767], ["As", "1a", 0.6624, 0.3501, 0.0425], ["O", "1a", 0.0435, 0.4487, 0.2324], ["O", "1a", 0.2884, 0.1797, 0.7868], ["O", "1a", 0.4009, 0.1537, 0.2406], ["O", "1a", 0.6259, 0.9225, 0.7867], ["O", "1a", 0.7439, 0.7949, 0.2312], ["O", "1a", 0.8967, 0.5178, 0.7803]], "relaxed_in": "r²SCAN+U (U = 2.3 eV on Co)", "starting_structure": "a calculated one from the Alexandria database"}, "ground_state": {"method": "r²SCAN+U", "program": "dft", "energy_above_hull_meV_per_atom": 76, "magnetic_order": "antiferromagnetic", "kind_of_order_is_decided_in_this_method": false}, "notes_on_the_results": {"notes": ["Every transition is moved up by 1.30 eV, which makes the least direct gap 2.58 eV, as in HSE06. That is also its band gap, to within 0.02 eV.", "The transition across r²SCAN+U's least direct gap is weak: its Kane energy 2|p|²/m is 0.02 eV, as a mean over polarisations. No transition at that point up to 3.0 eV higher has a mean Kane energy of 1 eV. But absorption is strong just above that gap, so the transition across the least direct gap doesn't describe the edge.", "The polarisations' onsets lie close together: their spread, from where one reaches 1 per μm to where all do, is 0.07 eV.", "Up to 10 eV, the mean ε₂, smoothed by 0.1 eV, has peaks of 3.0 at 2.8 eV, 3.0 at 3.7 eV, 4.5 at 5.5 eV and 4.3 at 7.3 eV.", "The mean index rises by 0.4111 from 656 to 486 nm, for an Abbe number of 3.6, which doesn't count, since the crystal absorbs at or near those wavelengths.", "Sunlight (AM1.5G) offers 5.5 mA/cm² above the band gap of 2.56 eV, of which a film 500 nm thick on a mirror, with no reflection at its front, absorbs 5.2. With only the radiative loss of a perfect absorber with that gap, a film's efficiency would be 10.9%. That is as uncertain as the absorption near the edge.", "The shift exceeds the gap that it corrects, so the strength of the absorption near the edge is uncertain. Where that absorption is strong, the index is uncertain too, even at long wavelengths. In a magnet one shift for all transitions is crude, and those within an ion's own shell, which colour many such crystals, are missing."]}, "run_times": {"this_property": ["HSE06 single point with band energies (20 atoms, 48 k-points, bands at 6 k-points, spin-polarised): 2.0 min on 16 vCPUs (Intel Xeon).", "r²SCAN+U single point with independent-particle optics (20 atoms, 216 k-points, 108-point k-mesh for the optics, 153 bands, k·p interpolation between the k-points, spin-polarised): 2.3 min on 16 vCPUs (Intel Xeon).", "r²SCAN+U single point with independent-particle optics (20 atoms, 216 k-points, 1 k-point for the optics, 45 empty bands, spin-polarised): 3.4 min on 16 vCPUs (Intel Xeon).", "Together these used 2.1 vCPU-hours."]}}